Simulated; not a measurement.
{"formula": "K4Mg3H10", "space_group": "I4/mmm", "property": "effective masses", "method": {"name": "r²SCAN without spin–orbit coupling or phonons, as the bare bands' conductivity masses, averaged over each edge's carriers at 300 K", "program": "The DFT code and BoltzTraP2 26.3.1", "known_error": "In our tests against HSE06 with spin–orbit coupling, r²SCAN's mean masses were 8% off for the electrons of 12 semiconductors and 13% off for the holes of nine, which were mostly too light."}, "notes": ["A carrier's mass is the harmonic mean over directions.", "The distance to the next band is the least at one k-point, among the states within 0.1 eV of the edge.", "Values are capped at 50 mₑ. A heavier mass is only rough, and the interpolation's noise can make it far too light.", "Coordinates of k are in the reciprocal axes of the conventional cell.", "The remaining notes are on the crystal's structure and ground state.", "The gap in r²SCAN is typically 20 to 30% too narrow, by our tests."], "values": {"electron_mass_mₑ": 0.81, "electron_masses_by_direction_mₑ": {"in the ab plane": 0.54, "along c": "over 50"}, "electron_density_of_states_mass_mₑ": 1.3, "effective_density_of_conduction_states_at_300_K_per_cm3": 3.9e+19, "conduction_bottom_at": "zone-boundary point k = (0.5, 0.5, 0)", "distance_to_the_next_conduction_band_eV": 0.67, "hole_mass_mₑ": 1.1, "hole_masses_by_direction_mₑ": {"in the ab plane": 0.75, "along c": 39}, "hole_density_of_states_mass_mₑ": 2.0, "effective_density_of_valence_states_at_300_K_per_cm3": 6.8e+19, "valence_top_at": "Γ", "distance_to_the_next_valence_band_eV": 0.15}, "structure": {"cell": {"a": 3.999, "c": 29.49}, "sites": [["K", "4e", 0, 0, 0.2987], ["K", "4e", 0, 0, 0.4326], ["Mg", "2a", 0, 0, 0], ["Mg", "4e", 0, 0, 0.1356], ["H", "4c", 0, 0.5, 0], ["H", "4e", 0, 0, 0.0677], ["H", "4e", 0, 0, 0.2032], ["H", "8g", 0, 0.5, 0.1352]], "relaxed_in": "r²SCAN", "starting_structure": "a calculated one from the Alexandria database"}, "ground_state": {"method": "r²SCAN", "program": "dft", "energy_above_hull_meV_per_atom": 0, "magnetic_order": "none"}, "notes_on_the_results": {"notes": ["Electrons, whose edge lies at the zone-boundary point k = (0.5, 0.5, 0): 0.54 mₑ in the ab plane and 64 along c, with a harmonic mean of 0.81. Their density-of-states mass, with all bands and valleys, is 1.33 mₑ. At the edge's own wavevector, the next band lies 0.86 eV higher. Among the states within 0.1 eV of the edge, that vertical distance falls to about 0.67 eV."]}, "run_times": {"this_property": ["r²SCAN single point with band energies (17 atoms, 49 k-points, bands at 35 k-points): 7 s on 4 vCPUs (AMD EPYC).", "r²SCAN single point with band energies, 4 runs (17 atoms, 49 k-points): from 9 s to 13 s (both of those: bands at 320 k-points) on 16 vCPUs, summing to 42 s.", "BoltzTraP2, band interpolation and Boltzmann transport (17 atoms, 5 bands, 424 irreducible k-points): 3 s on 4 vCPUs (Intel Xeon).", "Together these used 12 vCPU-minutes."]}}